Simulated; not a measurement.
{"property": "charge levels of a point defect", "host": "rutile TiO₂", "formula": "TiO2", "space_group": "P4_2/mnm", "defect": "an interstitial H", "symbol": "H_i", "method": "The defects' values and the gaps are calculated by DFT, and not measured. The main ones are the hybrid HSE06's, with r²SCAN's beside them where those were obtained. The program is the DFT code, a plane-wave PAW code, at 420 eV, with one mean-value k-point in each supercell. In every functional the cell is held at r²SCAN's lattice, and the host's sites and the distances between them are r²SCAN's. At each charge r²SCAN relaxed many starts in the small cell (sites, bonds made or broken, spins and random moves), and the best of those in the main cell. HSE06 then relaxed the best few at the charges that might be stable, with further starts where a carrier might settle on one atom. Charged cells have Kumagai and Oba's correction (Phys. Rev. B 89, 195205), by our own code, with the static permittivity. Band edges are the perfect crystal's in the same functional, a hybrid's from a coarse mesh plus r²SCAN's change to a fine one, and they aren't shifted to the measured gap. As a check of the size, r²SCAN's lowest structures were relaxed again in the large cell. There is no spin–orbit coupling, dispersion term or vibrational energy. Each run's spin is collinear and fixed. Open shells with no net spin were tried only on dangling bonds in a covalent crystal, or where some moments had turned over by themselves. Holes on separate anions were mostly tried only with parallel spins, so their net spin is undecided.", "known_error": "Against 60 measured levels of pairs, most of them in Si and none a deep one in an oxide, this method's HSE06 missed by 0.09 eV on average and by at most 0.42, so close levels or spins may be in the wrong order, and 14 of the 60 came out metastable or at or beyond a band's edge. Against 18 measured binding energies HSE06 missed by 0.21 eV on average and by at most 0.74, nearly always binding too strongly. Other functionals' values weren't checked against measurements. Levels in wide-gap oxides and nitrides are probably less sure, since they move with the share of exact exchange. The large cell moved about 95% of r²SCAN's levels and bindings by 0.09 eV or less, though it tends to move a layered host's further. Searching 61 defects again, with three times the random moves, found a lower state in HSE06 for 5 of them, by 0.2 to 0.5 eV, and at 7 of 183 stable charges.", "definitions": "Each charge has the lowest sites, shape and spin that were found for it, so a level may join states on unlike sites. Levels are thermodynamic. Stable charges, structures and unlabelled values are HSE06's. A level at or just beyond an edge is of a localised state, and may lie inside the real gap, above all where HSE06's is too narrow. Another functional's values are for the same charges, from its own valence band, and may lie outside its own gap. They're left out where no such state was obtained in it, or its lowest isn't counted. A state isn't counted if a carrier has over 30% of its weight spread on the far half of the atoms, so shallow, hydrogen-like levels are missing, and such a donor or acceptor shows as charged across the gap. Nor is one in which the host breaks down at an extreme charge, by joining its anions with more holes than the parts bring or by further atoms leaving their sites, though most that have a milder charge's shape do count, as do most pairs with v_O at +2. Such states weren't searched in full. A state's energy is its cell's less the perfect cell's, with its electrons exchanged at the valence band's top and no reservoir for its atoms. Its nearest atoms are in Å from its middle. An atom's moment is the spin in its share of the cell, which can be a neighbour's dangling bond's. A small v is a vacancy.", "notes_with_values_in_HSE06_unless_they_name_another_method": ["Some of these results are doubtful; see the notes after them."], "band_gap_eV": {"HSE06": 3.38, "r2SCAN": 2.22}, "stable_charges_in_HSE06": [1, 0], "charge_transition_levels": [{"transition": "(+1/0)", "above_valence_band_eV": {"HSE06": 3.16}, "below_conduction_band_in_HSE06_eV": 0.22}], "states": [{"method": "HSE06", "charge": 1, "stable_for_fermi_levels_eV": [0.0, 3.16], "net_spin_μB": 0, "structure": "One H lies between the sites, with 1 O at 0.97 Å.", "energy_eV": {"HSE06": -18.774}, "of_which_Kumagai_Oba_correction_eV": 0.025, "nearest_atoms": ["H 0.00 0.00 0.00", "O -0.61 0.76 0.00", "O 1.02 -1.81 0.00", "O 1.61 0.44 1.48", "O 1.61 0.44 -1.48", "O -1.25 -1.38 -1.48", "O -1.25 -1.38 1.48", "Ti -2.34 -0.49 0.00", "Ti 0.24 1.95 1.55", "Ti 0.24 1.95 -1.55", "Ti 2.63 -0.43 0.00"]}, {"method": "HSE06", "charge": 0, "stable_for_fermi_levels_eV": [3.16, 3.38], "net_spin_μB": 1, "structure": "One H lies between the sites, with 1 O at 0.97 Å. Its largest moments, in μB, are 0.75 on Ti.", "energy_eV": {"HSE06": -15.61}, "of_which_Kumagai_Oba_correction_eV": 0, "nearest_atoms": ["H 0.00 0.00 0.00", "O -0.61 0.76 0.03", "O 1.02 -1.79 0.10", "O 1.62 0.46 -1.38", "O 1.62 0.45 1.58", "O -1.25 -1.37 -1.39", "Ti -2.33 -0.48 0.09", "O -1.24 -1.36 1.58", "Ti 0.25 1.99 -1.46", "Ti 0.21 1.88 1.64", "Ti 2.63 -0.42 0.09"], "next_state_found": {"method": "HSE06", "higher_by_eV": {"HSE06": 0.04}, "net_spin_μB": 1, "structure": "One H lies between the sites, with 1 O at 0.97 Å. Its largest moments, in μB, are 0.74 on Ti."}}], "search": {"charges_tried": [-1, 0, 1], "r2SCAN_relaxations_in_the_small_cell": 118, "r2SCAN_relaxations_in_the_main_cell": 3, "HSE06_relaxations": 5}, "host_crystal": {"lattice": "relaxed in r²SCAN", "primitive_cell_Å": ["0.0000 0.0000 2.9535", "4.5969 0.0000 0.0000", "0.0000 4.5969 0.0000"], "atoms_Å": ["Ti 0.0000 0.0000 0.0000", "Ti 2.2985 2.2985 1.4767", "O 1.4004 1.4004 0.0000", "O 3.1965 3.1965 0.0000", "O 0.8980 3.6989 1.4767", "O 3.6989 0.8980 1.4767"], "static_permittivity_in_r2SCAN_xx_yy_zz": ["taken as 300, since a polar vibration is very soft", "taken as 300, since a polar vibration is very soft", "taken as 300, since a polar vibration is very soft"], "supercells": {"small": {"atoms": 78, "nearest_image_Å": 9.7}, "main": {"atoms": 144, "nearest_image_Å": 12.8, "matrix": [[3, 0, 2], [-3, 2, 0], [-3, 0, 2]], "k_point": [0.23, -0.23, 0.25]}, "large": {"atoms": 324, "nearest_image_Å": 16.4}}}, "notes_on_the_results": {"notes_with_values_in_HSE06_unless_they_name_another_method": ["This host has a very soft polar vibration, so its defects' energies depend more than most on the cell and the lattice.", "In HSE06 the host traps a hole by itself, 0.20 eV from the band's edge, so a further one that a defect holds no more than 0.05 eV deeper isn't counted.", "In HSE06 the host traps an electron by itself, 0.10 eV from the band's edge, so a further one that a defect holds no more than 0.05 eV deeper isn't counted."]}, "run_times": ["search of many r²SCAN relaxations, four at a time, in the small cell, 3 runs (79 atoms): 237 to 902 s each on 16 vCPUs (AMD EPYC).", "r²SCAN relaxation, in the main cell, 4 runs: 44 to 141 s each on 8 vCPUs (AMD EPYC).", "HSE06 band edges, in the primitive cell (6 atoms): 9 s on 32 vCPUs (AMD EPYC).", "r²SCAN band edges, in the primitive cell, 2 runs (6 atoms): 6 to 11 s each on 32 vCPUs (AMD EPYC).", "HSE06 relaxation, in the main cell, 6 runs: 6 to 24 s each on one H100.", "r²SCAN relaxation, in the large cell: 66 s on 32 vCPUs (AMD EPYC).", "r²SCAN relaxation, in the large cell: 7 s on one H100."]}